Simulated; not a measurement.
{"formula": "C12H10N4O2", "space_group": "C2/c", "property": "spin–orbit splittings at the band edges", "method": {"name": "r²SCAN with spin–orbit coupling", "program": "dft", "known_error": "In our tests on 11 semiconductors with no atom heavier than tellurium, r²SCAN's split-off energies were typically 5% under the measured ones (in Carrier and Wei, arXiv:cond-mat/0403409), while its gaps are usually too narrow, and its spin splittings have had only one test against measurement (Sakano et al., arXiv:1205.3005)."}, "notes": ["The bands, and so the gap, were made self-consistent with spin–orbit coupling, with no atom moved.", "The crystal has an inversion, which with time reversal keeps every level twofold, so no band's spins are split.", "Coordinates of k are in the reciprocal axes of the conventional cell.", "The remaining notes are on the crystal's structure and ground state.", "In a crystal of molecules, the gap in r²SCAN+rVV10 was typically 35 to 45% narrower than by G₀W₀ in our tests."], "values": {"r²SCAN_gap_without_the_coupling_eV": 3.53, "r²SCAN_gap_with_the_coupling_eV": 3.53, "valence_top_at": "near k = (1, 0, −0.17)", "conduction_bottom_at": "near k = (0.67, 0, −0.04)", "valence_spin_splitting_meV": 0, "valence_spin_splitting_coefficient_α_eV_Å": 0, "conduction_spin_splitting_meV": 0, "conduction_spin_splitting_coefficient_α_eV_Å": 0}, "structure": {"cell": {"a": 13.051, "b": 11.072, "c": 7.166, "beta": 95.58}, "sites": [["C", "8f", 0.0905, 0.1322, 0.0177], ["C", "8f", 0.1101, 0.3948, 0.7116], ["C", "8f", 0.1254, 0.2231, 0.1413], ["C", "8f", 0.1559, 0.0361, 0.9897], ["C", "8f", 0.2166, 0.3847, 0.8061], ["C", "8f", 0.2236, 0.2143, 0.2338], ["H", "8f", 0.0144, 0.1373, 0.9431], ["H", "8f", 0.0797, 0.4622, 0.3859], ["H", "8f", 0.0768, 0.2999, 0.1629], ["H", "8f", 0.1308, 0.0369, 0.3951], ["H", "8f", 0.2459, 0.2176, 0.6675], ["O", "8f", 0.0771, 0.327, 0.5841], ["N", "8f", 0.0522, 0.4856, 0.7754], ["N", "8f", 0.2486, 0.4723, 0.9265]], "relaxed_in": "r²SCAN+rVV10", "starting_structure": "a measured one from the Crystallography Open Database"}, "ground_state": {"method": "r²SCAN+rVV10", "program": "dft", "energy_above_hull_meV_per_atom": 240, "magnetic_order": "none"}, "notes_on_the_results": {"notes": ["Without the coupling, neither edge is a threefold level that lies clear of the other bands, so no split-off energy is given.", "The remaining notes are on the crystal's structure and ground state.", "Its volume ends 7% smaller than in the measured structure from which it began. The calculation leaves out thermal and zero-point expansion."]}, "run_times": {"this_property": ["r²SCAN single point, 2 runs (56 atoms): 6 s (24 k-points) and 16 s (90 k-points) on 16 vCPUs (Intel Xeon).", "r²SCAN single point with band energies, 3 runs (56 atoms, 24 k-points): from 15 s (bands at 30 k-points) to 31 s (bands at 66 k-points) on 16 vCPUs (Intel Xeon), summing to 66 s.", "r²SCAN+SOC single point with band energies (56 atoms, 24 k-points, with a search for the band edges over many further k-points): 66 s on 16 vCPUs (Intel Xeon).", "Together these used 41 vCPU-minutes."]}}